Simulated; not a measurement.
{"formula": "InAl4Sb5", "space_group": "Imm2", "property": "point defect", "of": {"defect": "Sn on In's site"}, "method": {"name": "HSE06 supercell at one k-point, with the atoms held where r²SCAN+rVV10 left them after a search in PBEsol, and corrected for its size", "program": "VASP 6.6.1, with our DFT code for the band gap and the permittivities, and pydefect 0.10.1 for the correction", "known_error": "Twenty donors' levels were 0.13 eV from measured ones on average, but the eight deeper than 0.1 eV were 0.3 off and the worst 1.2."}, "notes": ["Charges from +1 to −1 were calculated, in a supercell of 50 atoms whose images lie 10.8 Å apart. There, at one mean-value k-point, away from Γ, VASP relaxed ten defect structures with PBEsol, and then, with r²SCAN+rVV10, the best at each charge that the defect held. A relaxation stops, often at its first step in the second functional, once it is predicted to gain under 4 meV more in the first or 8 meV in the second, and that gain is counted. One that runs out of steps may have up to 50 meV left. The size correction (after Kumagai and Oba) uses a static permittivity of 12.3.", "Only the nearest neighbours are listed, so longer bonds may be left out.", "The remaining notes are on the crystal's structure and ground state.", "The gap in r²SCAN+rVV10 is typically 20 to 30% too narrow, by our tests.", "With spin–orbit coupling a gap in r²SCAN+rVV10 is usually too narrow, so it needn't be nearer the real one than the gap without."], "caution": "Some of these results are doubtful; see the notes after them.", "values": {"host_band_gap_eV": 1.6, "stable_charges": [1, 0, -1], "transition_levels": [{"charges": "+1/0", "above_valence_band_eV": 1.26, "below_conduction_band_eV": 0.34}, {"charges": "0/-1", "above_valence_band_eV": 1.5, "below_conduction_band_eV": 0.1}]}, "structure": {"cell": {"a": 4.401, "b": 22.021, "c": 6.23}, "sites": [["In", "2a", 0, 0, 0], ["Al", "4d", 0, 0.2021, 0.0005], ["Al", "4d", 0, 0.3975, 0.9989], ["Sb", "2b", 0, 0.5, 0.2244], ["Sb", "4d", 0, 0.1053, 0.2564], ["Sb", "4d", 0, 0.3, 0.2548]], "relaxed_in": "r²SCAN+rVV10", "starting_structure": "a calculated one, made by putting other elements into a structure from the Materials Project or the Crystallography Open Database and relaxing it with the learned potential PET-OMat"}, "ground_state": {"method": "r²SCAN+rVV10", "program": "our DFT code", "energy_above_hull_meV_per_atom": 3, "magnetic_order": "none"}, "notes_on_the_results": {"notes": ["VASP then ran HSE06 on four of the defect's structures and on the perfect cell, with the atoms held. Those are the states that were stable in r²SCAN or might become so, and the hybrid hasn't tested any other charge. The valence-band top is the perfect cell's highest level, moved by r²SCAN's step from its k-point to the true top, and the gap of 1.6 eV is HSE06's by our DFT code. These values leave out spin–orbit coupling, which narrows the ground state's gap by 0.18 eV.", "As the Fermi level rises through the gap, the defect's charge goes from +1 to 0, then −1. (+1/0) lies 1.26 eV above the valence-band top and 0.34 eV below the conduction-band bottom. (0/−1) lies 1.50 eV above the valence-band top and 0.10 eV below the conduction-band bottom.", "Counting from the valence-band top, the study from r²SCAN+rVV10's energies, in the same gap, has (+1/0) at 1.14 eV; (0/−1) at 1.38 eV.", "At a charge of +1, it has 4 Sb at 2.80 to 2.83 Å, where In had 4 Sb at 2.80 Å. At a charge of 0, with one unpaired electron and 78% of the atoms' spin on one Sn and three Sb, it has 4 Sb at 2.86 to 2.92 Å, where In had 4 Sb at 2.80 Å. At a charge of −1, it has 3 Sb at 2.88 Å, 2 Al at 3.27 Å and 1 In at 3.31 Å, where In had 4 Sb at 2.80 Å (of which 1 Sb is now 3.96 Å away), and lies 1.6 Å off the site.", "The level (0/−1) lies so near the conduction-band bottom that the charge −1 may not be stable."]}, "run_times": {"this_property": ["Our DFT code, r²SCAN single point, 2 runs (10 atoms): 10 s (25 k-points) and 25 s (120 k-points) on 4 vCPUs (Intel Xeon).", "Our DFT code, r²SCAN single point with band energies, 5 runs (10 atoms): from 6 s (25 k-points, bands at 7 k-points) to 62 s (25 k-points, bands at 63 k-points) on 4 vCPUs, summing to 1.8 min.", "Our DFT code, HSE06 single point with band energies (10 atoms, 64 k-points, bands at 3 k-points): 3.0 min on 16 vCPUs (AMD EPYC).", "Our DFT code, r²SCAN DFPT Γ-point phonons, permittivity and Born charges with their ground state (10 atoms, 80 k-points, 280-point k-mesh for the density and further k-points of its own for the field's response): 2.2 min on 16 vCPUs (AMD EPYC).", "pydefect, finite-size charge corrections, 15 runs: 2 to 3 s each on 4 vCPUs, summing to 36 s.", "Its runs, timed or not, include those on the perfect crystal, and the semilocal search for the defect's structures."]}}